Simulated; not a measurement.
{"formula": "Y3MnIn3Ge2", "space_group": "P-62m", "property": "plasma frequency and Fermi velocity", "method": {"name": "r²SCAN", "program": "The DFT code and BoltzTraP2 26.3.1", "known_error": "In our tests on 28 metals, its plasma frequencies missed the measured ones by 13% in the median and were mostly too high, most of all in the magnets Fe and FeSn, at 1.7 and 2.6 times the measured."}, "notes": ["BoltzTraP2 interpolated the bands from 126 irreducible k-points. The sums over the Fermi surface are at 300 K, without spin–orbit coupling. The plasma frequency is Drude's, unscreened. All electrons are taken to have one mean free path λ, which isn't calculated. Correlations that make electrons heavier are left out.", "These are the figures of the magnetic order that is given, and can change much with that order.", "The remaining notes are on the crystal's structure and ground state.", "r²SCAN can give a metal moments that are too large, or that the real one lacks, and can choose the wrong order."], "values": {"plasma_frequency_eV": 1.82, "rms_fermi_velocity_1e5_m_per_s": 2.29, "resistivity_times_mean_free_path_1e-16_ohm_m2": 38.6, "lowest_plasma_frequency_eV": 1.68, "highest_plasma_frequency_eV": 2.08, "resistivity_times_mean_free_path_along_best_axis_1e-16_ohm_m2": 31.7, "resistivity_times_mean_free_path_along_worst_axis_1e-16_ohm_m2": 43.4}, "structure": {"cell": {"a": 7.402, "c": 4.241}, "sites": [["Y", "3f", 0.4108, 0, 0], ["Mn", "1a", 0, 0, 0], ["In", "3g", 0.7542, 0, 0.5], ["Ge", "2d", "1/3", "2/3", 0.5]], "relaxed_in": "r²SCAN", "starting_structure": "a calculated one from the Alexandria database"}, "ground_state": {"method": "r²SCAN", "program": "dft", "energy_above_hull_meV_per_atom": 47, "magnetic_order": "antiferromagnetic"}, "notes_on_the_results": {"notes": ["The plasma frequency is 1.68 eV in the ab plane and 2.08 along c, with a root mean square of 1.82. On their own k-mesh, these sums have 0.54 states per eV and atom at the Fermi level.", "The resistivity times λ is 43.4 × 10⁻¹⁶ Ω m² in the ab plane and 31.7 along c, with a harmonic mean of 38.6."]}, "run_times": {"this_property": ["r²SCAN single point with band energies, 5 runs (18 atoms, 294 k-points, spin-polarised): from 35 s (bands at 32 k-points) to 3.2 min (bands at 320 k-points) on 16 vCPUs (Intel Xeon), summing to 8.8 min.", "BoltzTraP2, band interpolation and Boltzmann transport, 3 runs (18 atoms): from 4 s (16 bands, 32 irreducible k-points) to 5 s (16 bands, 126 irreducible k-points) on 4 vCPUs (AMD EPYC), summing to 13 s.", "Together these used 2.4 vCPU-hours."]}}